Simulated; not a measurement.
{"formula": "Na2O", "space_group": "Fm-3m", "property": "dielectric response", "method": {"name": "r²SCAN perturbation theory, at 0 K", "program": "dft", "known_error": "In our tests against measurements, in r²SCAN, electronic permittivities of main-group and closed-shell compounds were typically 4% too high (65 crystals), and static ones under 20 were 4% off (85, mostly measured at room temperature)."}, "notes": ["The indices and the reflectance, at normal incidence, hold well below the gap and above the vibrations, and the polarisability is by Clausius and Mossotti's relation.", "The listed frequencies are harmonic, at Γ and transverse, with each degenerate set given once. Stability away from Γ wasn't calculated.", "The remaining notes are on the crystal's structure and ground state.", "The gap in r²SCAN is typically 20 to 30% too narrow, by our tests."], "structure": {"cell": {"a": 5.498}, "sites": [["Na", "8c", 0.25, 0.25, 0.25], ["O", "4a", 0, 0, 0]], "relaxed_in": "r²SCAN", "starting_structure": "a measured one from the Crystallography Open Database"}, "values": {"static_permittivity": 6.46, "electronic_permittivity": 2.85, "ionic_permittivity": 3.61, "refractive_index": 1.69, "principal_refractive_indices": [1.689, 1.689, 1.689], "birefringence": 0.0, "reflectance_below_the_gap": 0.066, "electronic_polarisability_Å3_per_formula_unit": 3.78, "static_permittivity_tensor": [[6.46, 0, 0], [0, 6.46, 0], [0, 0, 6.46]], "electronic_permittivity_tensor": [[2.85, 0, 0], [0, 2.85, 0], [0, 0, 2.85]], "born_charges_e": [{"site": "Na", "mean": 0.9}, {"site": "O", "mean": -1.79}], "infrared_active_frequencies_cm-1": [298], "permittivity_that_each_adds": [3.61], "other_optical_frequencies_cm-1": [245], "highest_polar_longitudinal_frequency_cm-1": 449}, "measured": ["Measured: static permittivity 15 (at 450 MHz)."], "ground_state": {"method": "r²SCAN", "program": "dft", "energy_above_hull_meV_per_atom": 0, "magnetic_order": "none"}, "notes_on_the_results": {"notes": ["The ions' part of the static permittivity comes from the vibration at 298 cm⁻¹, whose kinetic energy is 74% O and 26% Na.", "The lowest optical vibration's kinetic energy is 100% Na, and the highest one's 74% O and 26% Na.", "The structure's symmetry forbids piezoelectricity."]}, "run_times": {"this_property": ["r²SCAN DFPT Γ-point phonons, permittivity and Born charges with their ground state (3 atoms, 7×7×7 k-mesh, further k-points of its own for the field's response): 10 s on 4 vCPUs (AMD EPYC)."]}}